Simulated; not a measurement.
{"formula": "LiCrF4", "space_group": "P2_1/c", "property": "refractive index and optical absorption", "method": {"name": "r²SCAN+U by independent particles, moved to HSE06's gap, without excitons, local fields, phonons or spin–orbit coupling", "program": "dft", "known_error": "We have no test on magnets, and in our tests on 54 other crystals with direct gaps over 1.2 eV, it missed the refractive index measured below the gap by 3% on average."}, "notes": ["In a magnet one shift for all transitions is crude, and those within an ion's own shell, which colour many such crystals, are missing.", "The onsets share the error of HSE06's gap. In our tests on 44 magnetic insulators of 3d metals, HSE06 missed the measured gap, mostly an edge of absorption, by 0.7 eV on average, and was usually too wide.", "Coordinates of k are in the reciprocal axes of the conventional cell.", "The remaining notes are on the crystal's structure and ground state.", "In our tests on five chlorides and bromides, the gap in r²SCAN with a U was up to 1.5 eV too narrow. We have tested no fluoride, whose gap may be several eV too narrow.", "r²SCAN+U can choose the wrong magnetic order, or give one to a crystal that really has none."], "caution": "Some of these results are doubtful; see the notes after them.", "structure": {"cell": {"a": 5.517, "b": 4.577, "c": 5.481, "beta": 113.95}, "sites": [["Li", "2a", 0, 0, 0], ["Cr", "2d", 0.5, 0, 0.5], ["F", "4e", 0.1739, 0.1969, 0.3588], ["F", "4e", 0.3558, 0.7211, 0.6706]], "relaxed_in": "r²SCAN+U (U = 1 eV on Cr)", "starting_structure": "a calculated one from the Alexandria database"}, "values": {"refractive_index_at_long_wavelengths": 1.53, "electronic_permittivity": 2.35, "refractive_index_at_589_nm": 1.55, "refractive_index_at_589_nm_by_polarisation": {"at 14° from c": 1.53, "along b": 1.53, "at 38° from a": 1.57}, "birefringence_at_long_wavelengths": 0.045, "birefringence_at_589_nm": 0.047, "abbe_number": 62, "onset_of_direct_absorption_at_1_per_μm_eV": 5.43, "onset_above_band_gap_eV": 0.26, "onset_of_direct_absorption_at_10_per_μm_eV": 7.06, "direct_absorption_at_589_nm_per_μm": 0, "efficiency_of_an_ideal_solar_cell_0.5_μm_thick_by_direct_absorption_percent": 0.0}, "ground_state": {"method": "r²SCAN+U", "program": "dft", "energy_above_hull_meV_per_atom": 6, "magnetic_order": "antiferromagnetic"}, "notes_on_the_results": {"notes": ["Every transition is moved up by 1.79 eV, which makes the least direct gap 5.18 eV, as in HSE06. That is also its band gap, to within 0.02 eV.", "The transition across r²SCAN+U's least direct gap, at the zone-boundary point k = (0.5, 0, 0), is forbidden or nearly so: its Kane energy 2|p|²/m is under 0.01 eV. No transition at that point up to 3.0 eV higher has a mean Kane energy of 1 eV.", "Some polarisation reaches 1 per μm at 5.31 eV, but from 6.30 to 6.49 eV none does, and only at 6.82 eV do they all. The first polarisation lies at 8° from c and the last at 6° from a, 65° apart. In between, the strongest absorption falls back to 0.10 per μm, at 6.44 eV.", "Up to 12 eV, the mean ε₂, smoothed by 0.1 eV, has peaks of 0.69 at 7.3 eV, 2.8 at 9.1 eV and 3.2 at 10.6 eV.", "A weaker band lies below the main absorption, and the onset at 1 per μm may be either's.", "The remaining notes are on the crystal's structure and ground state.", "The crystal lies 6 meV per atom above another structure of this formula, one built by analogy with a form of NaCrF₄, in space group P2_1/c too but with its atoms arranged differently."]}, "run_times": {"this_property": ["HSE06 single point with band energies (12 atoms, 40 k-points, bands at 6 k-points, spin-polarised): 34 s on 16 vCPUs (Intel Xeon).", "r²SCAN+U single point with independent-particle optics (12 atoms, 288 k-points, 144-point k-mesh for the optics, 86 bands, k·p interpolation between the k-points, spin-polarised): 35 s on 16 vCPUs (AMD EPYC).", "r²SCAN+U single point with independent-particle optics (12 atoms, 288 k-points, 1 k-point for the optics, 28 empty bands, spin-polarised): 23 s on 16 vCPUs (AMD EPYC).", "Together these used 25 vCPU-minutes."]}}